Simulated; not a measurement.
{"formula": "C16H12O2S9", "space_group": "P-1", "property": "Bader charges", "method": {"name": "r²SCAN+rVV10, with Bader's analysis of the density", "program": "our DFT code", "known_error": "In our tests on over 100 crystals, our DFT code's and VASP's mean charges of an element differed by 0.01 e in the median, and by about 0.3 e at most, in perchlorates, where our DFT code's match a calculation with all the electrons."}, "notes": ["Sites are numbered by element in the order of the structure's list, and are given only where an element's atoms differ by 0.05 e or more.", "A Bader charge is not an oxidation state: in a salt it's usually smaller, and in an alloy it also counts how the atoms share the space.", "Our own script averages the atoms' charges, and gives any maximum of the density on a bond between two like atoms of a non-metal or metalloid to those atoms."], "caution": "The crystal's structure or ground state is in some doubt; see the notes after the results.", "values": {"mean_charges_e": {"C": -0.03, "H": 0.09, "O": -1.19, "S": 0.21}, "charges_of_unlike_sites_e": {"C1": -0.1, "C2": -0.31, "C3": -0.29, "C4": -0.05, "C5": 0.44, "C6": -0.28, "C7": -0.3, "C8": -0.29, "C9": -0.08, "C10": 0.0, "C11": -0.29, "C12": -0.27, "C13": -0.1, "C14": -0.01, "C15": 1.64, "C16": -0.23, "H1": 0.06, "H2": 0.1, "H3": 0.08, "H4": 0.08, "H5": 0.13, "H6": 0.07, "H7": 0.07, "H8": 0.08, "H9": 0.08, "H10": 0.09, "H11": 0.11, "H12": 0.09, "O1": -1.15, "O2": -1.23, "S1": 0.25, "S2": 0.13, "S3": 0.22, "S4": 0.12, "S5": 0.33, "S6": 0.25, "S7": 0.16, "S8": 0.26, "S9": 0.15}, "mean_basin_volumes_Å3": {"C": 9.7, "H": 6.2, "O": 16.4, "S": 24.4}}, "structure": {"cell": {"a": 6.482, "b": 9.914, "c": 15.972, "alpha": 105.18, "beta": 96.19, "gamma": 98.21}, "sites": [["C", "2i", 0.0128, 0.3575, 0.3973], ["C", "2i", 0.044, 0.1396, 0.2473], ["C", "2i", 0.0942, 0.6276, 0.9241], ["C", "2i", 0.1287, 0.3609, 0.8144], ["C", "2i", 0.1471, 0.368, 0.7217], ["C", "2i", 0.1671, 0.981, 0.1137], ["C", "2i", 0.1801, 0.8676, 0.0466], ["C", "2i", 0.1968, 0.9498, 0.3937], ["C", "2i", 0.2033, 0.4277, 0.3677], ["C", "2i", 0.2067, 0.9019, 0.4672], ["C", "2i", 0.2553, 0.1818, 0.2584], ["C", "2i", 0.3053, 0.6687, 0.9343], ["C", "2i", 0.341, 0.3975, 0.8731], ["C", "2i", 0.3597, 0.8152, 0.4699], ["C", "2i", 0.371, 0.2866, 0.6188], ["C", "2i", 0.4637, 0.7977, 0.398], ["H", "2i", -0.0047, 0.3325, 0.6788], ["H", "2i", 0.06, 0.3319, 0.4581], ["H", "2i", 0.0553, 0.2534, 0.8128], ["H", "2i", 0.1024, 0.5712, 0.5922], ["H", "2i", 0.0947, 0.0174, 0.3746], ["H", "2i", 0.11, 0.9289, 0.5181], ["H", "2i", 0.1612, 0.4605, 0.3088], ["H", "2i", 0.2141, 0.4754, 0.7211], ["H", "2i", 0.2837, 0.5205, 0.4205], ["H", "2i", 0.3238, 0.391, 0.9391], ["H", "2i", 0.3995, 0.7691, 0.5226], ["H", "2i", 0.4421, 0.3236, 0.8455], ["O", "2i", 0.2895, 0.2735, 0.6908], ["O", "2i", 0.3143, 0.3612, 0.5745], ["S", "2i", 0.0447, 0.2517, 0.0139], ["S", "2i", 0.0627, 0.5312, 0.1419], ["S", "2i", 0.0748, 0.9837, 0.8534], ["S", "2i", 0.1348, 0.8045, 0.6828], ["S", "2i", 0.374, 0.8901, 0.3279], ["S", "2i", 0.3857, 0.11, 0.1705], ["S", "2i", 0.403, 0.3177, 0.3453], ["S", "2i", 0.4174, 0.8319, 0.0109], ["S", "2i", 0.4807, 0.5725, 0.88]], "relaxed_in": "r²SCAN+rVV10", "starting_structure": "a measured one from the Crystallography Open Database"}, "ground_state": {"method": "r²SCAN+rVV10", "program": "our DFT code", "energy_above_hull_meV_per_atom": 236, "magnetic_order": "none"}, "notes_on_the_results": {"notes": ["The remaining notes are on the crystal's structure and ground state.", "In our tests on crystals of molecules, so narrow a gap in r²SCAN+rVV10 was typically 25 to 40% narrower than HSE06's, which may itself be too narrow."]}, "run_times": {"this_property": ["Our DFT code, r²SCAN+rVV10 single point with Bader charges (78 atoms, 48 k-points): 1.8 min on 16 vCPUs (Intel Xeon)."]}}